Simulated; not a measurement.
{"molecule": "SiHF3", "what": "The cross section and rate for the ionisation of trifluorosilane by electrons, with its polarisability, in the gas", "formula": "HF3Si", "about": "Each species is calculated as one molecule in vacuum, in its lowest form found. Molecules are chosen to fill series, and some have never been made.", "series": ["The ions of MHF3, in the gas", "The ions of SiF3X, in the gas", "The ions of SiHX3, in the gas", "The ions of SiH₄₋ₙFₙ, in the gas", "The ions of SiHFₙ, in the gas"], "method": {"structure": "The lowest form found of the neutral, a singlet, from starts that the learned potential OrbMol-v2 proposed. It was relaxed in ωB97X-D3(BJ), in PySCF.", "cross_section": "The binary-encounter-Bethe (BEB) model of Kim and Rudd (Phys. Rev. A 50, 3954), a formula with no fitted constant, on the binding and kinetic energies of Hartree–Fock orbitals from PySCF 2.15.1. Those are in def2-TZVP. The level with the largest share (94%) of the orbital that ωB97X-D3(BJ)'s ion lacks is moved to ωB97M-V's vertical ionisation energy, as is any that lies above that, and the others keep Hartree–Fock's energies, which are often too deep. The rates depend strongly on those levels, so they're rougher than the peak. It's the total over all the ions that a collision gives, but leaves out excitation followed by autoionisation. Orbitals of like energies are listed together. Atoms beyond Ne have that basis uncontracted, and SBKJC core potentials, after Huo and Kim (Chem. Phys. Lett. 319, 576). Ionisation from those cores is left out.", "on_G₀W₀'s_levels": "The same sum, on ωB97X-D3(BJ)'s orbitals in that basis, with their binding energies from PySCF's G₀W₀ (density-fitted, by analytic continuation), and with no level moved. Each estimates a band of the photoelectron spectrum, without spin–orbit coupling, though beyond about 20 eV a real band often breaks up into satellites. Levels that DFT puts deeper than 40 eV only keep DFT's energies, and are marked so. A level's make-up is Löwdin's, in the free atoms' orbitals.", "dipole_and_polarisability": "ωB97M-V without its VV10 term, in PySCF, with all electrons in x2c-TZVPPall and diffuse functions. The polarisability is the electronic part alone, from the dipole in small static fields."}, "checks_against_measurements": ["On 13 measured peak cross sections of main-group molecules (etchants, CO2 and halides of Si, Ga, Ge and Sn), BEB on Hartree–Fock's levels is off by a mean of 1.54 Å² (20.6%), and it misses the limits that were set beforehand (20% in values, 50% in their differences, and 85% of those with the right sign). Its mean signed error is -9.8%, and its largest is 3.71 Å². Its differences between related molecules are 38% off, and 10 of the 11 that are clearly not zero have the right sign. On those 13, BEB on G₀W₀'s levels is off by 22.7%, and misses the limits too. On 7 more (alcohols, oxides of nitrogen and C2H2), which are too few to judge, the two are off by 12.5% and 20.6%, or 16.1% and 19.5% with a rough value for SiMe4.", "The rates, and the cross sections away from the peak, aren't checked.", "On 240 measured photoelectron bands up to 20 eV, of 50 small closed-shell molecules with no metal (matched in order), G₀W₀ is off by a mean of 0.24 eV (1.6%) and at most 1.0 eV, which passes the limit of 3% that was set beforehand. On 58 measured first bands of closed shells, many with heavy atoms, G₀W₀ is off by a mean of 0.15 eV (1.3%) and at most 0.5 eV, which passes the limit of 3% that was set beforehand. Radicals' aren't checked.", "On 16 measured polarisabilities (of hydrides, halides, three metallocenes and OsO4), ωB97M-V is off by a mean of 0.31 Å³ (3.6%), which passes the limit of 6% that was set beforehand, as do its trends. Its mean signed error is -2.2%, and its largest is 0.93 Å³. Its differences between related molecules are 11% off, and 23 of the 23 that are clearly not zero have the right sign."], "vertical_ionisation_energy_eV": {"ωB97M-V": 14.33, "PBE0-D3(BJ)": 14.09, "r²SCAN-D4": 13.76, "B2GP-PLYP-D3(BJ)": 14.39, "CCSD(T)": 14.59}, "Hartree–Fock_orbitals_[binding_eV,kinetic_eV,electrons]": [[15.4, 34.1, 2, "moved to the ionisation energy"], [17.9, 88.4, 2], [18.4, 85.4, 4], [19.1, 81.6, 4], [20.0, 67.4, 2], [20.5, 77.8, 4], [22.7, 65.9, 2], [44.2, 102.5, 6], [716.2, 1013.4, 6]], "BEB_cross_section_Å²": {"15 eV": 0.0347, "20 eV": 0.415, "30 eV": 2.07, "50 eV": 3.96, "70 eV": 4.79, "100 eV": 5.18, "200 eV": 4.78, "500 eV": 3.16, "1000 eV": 2.02}, "its_peak": {"eV": 114, "Å²": 5.21}, "BEB_rate_coefficient_for_Maxwellian_electrons_m³_per_s": {"kT = 2 eV": {"value": 9.1e-18, "with_the_methods'_highest_and_lowest_ionisation_energies": [8.1e-18, 1.2e-17]}, "kT = 3 eV": {"value": 1.7e-16, "with_the_methods'_highest_and_lowest_ionisation_energies": [1.5e-16, 2e-16]}, "kT = 5 eV": {"value": 2.1e-15, "with_the_methods'_highest_and_lowest_ionisation_energies": [2.1e-15, 2.3e-15]}, "kT = 10 eV": {"value": 1.9e-14, "with_the_methods'_highest_and_lowest_ionisation_energies": [1.9e-14, 2e-14]}}, "on_G₀W₀'s_levels": {"G₀W₀_levels_[binding_eV,kinetic_eV,electrons,make-up]": [[14.7, 44.7, 2, "46% H 1s, 37% F 2p"], [16.0, 90.4, 2, "100% F 2p"], [16.5, 86.3, 4, "98% F 2p"], [17.2, 82.0, 4, "98% F 2p"], [18.2, 60.6, 2, "70% F 2p"], [18.6, 78.7, 4, "90% F 2p"], [20.8, 63.2, 2, "67% F 2p"], [38.2, 105.7, 4, "88% F 2s"], [38.9, 97.0, 2, "82% F 2s"], [674.4, 1012.9, 6, "100% F 1s", "DFT's"]], "BEB_cross_section_Å²": {"15 eV": 0.0141, "20 eV": 0.679, "30 eV": 2.6, "50 eV": 4.68, "70 eV": 5.55, "100 eV": 5.94, "200 eV": 5.41, "500 eV": 3.55, "1000 eV": 2.25}, "its_peak": {"eV": 110, "Å²": 5.96}, "BEB_rate_coefficient_for_Maxwellian_electrons_m³_per_s": {"kT = 2 eV": 1.1e-17, "kT = 3 eV": 2.2e-16, "kT = 5 eV": 2.8e-15, "kT = 10 eV": 2.4e-14}, "agreement": "Its first level, at 14.66 eV, is 2% above ωB97M-V's vertical ionisation energy. Its peak is 14% above that on Hartree–Fock's levels, and its rate at kT = 3 eV is 33% above theirs."}, "in_ωB97M-V": {"dipole_moment_D": 1.35, "mean_polarisability_Å³": 3.63}, "atoms_in_ωB97X-D3(BJ)_Å": "Si 0.000 0.000 0.000; H 1.068 -0.787 -0.609; F 0.430 1.514 0.131; F -0.341 -0.544 1.443; F -1.312 -0.068 -0.876", "run_times": ["ωB97X-D3(BJ) relaxations of a neutral species, with its vibrations, and its single points in four functionals and with spin–orbit coupling, and its ions at that structure, its Hartree–Fock orbitals and its dipole in small fields, in PySCF (5 atoms): 110 s on 4 vCPUs (AMD EPYC).", "ωB97X-D3(BJ) single points of a neutral and its cation, with the neutral's Hartree–Fock orbitals and G0W0 levels, in PySCF (5 atoms): 15 s on 4 vCPUs (AMD EPYC)."]}